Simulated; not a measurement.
{"formula": "Sr4HgI8", "space_group": "Cm", "property": "orbital make-up of the electronic states", "method": {"name": "r²SCAN+rVV10, with Löwdin's projections of the states", "program": "our DFT code", "known_error": "In our tests on 61 crystals, our DFT code and VASP agreed within 0.05 eV on a centre and 1 point on a share nine times in ten, but another choice of orbitals often changes a share by 10 to 60% of itself, and typically moves a centre by 0.1 eV, or by 0.3 for an early metal's d and 0.7 for a metal's p."}, "notes": ["Our DFT code projects the states on free atoms' orbitals, made orthogonal by Löwdin's method, and our own script averages over energy, so counts and shares are approximate.", "A shell's centre is the mean energy of the middle 80% of its filled states, over all its element's atoms, and its marks are the means around their 10% and 90% points. Its count includes its share of the bonds, so a formally empty shell has one too.", "Energies are from the valence-band top, and states are counted down to −17 eV. A shell may have gaps between its marks, so its centre is a mean and needn't be a level. Weight in a distant band can pull a mark far out, and the centre too.", "The shares of the highest filled and the lowest empty state are means over any states that are degenerate with them. Those within 0.3 eV can differ, since a flatter band nearby can outweigh that state.", "The empty d shell of Sr is projected on for the shares, and not for the counts.", "The d shell of Sr is wide enough to take in part of the neighbours' states, so its weight in the filled states can be too high.", "These states are calculated without spin–orbit coupling, which would split Hg 5d and I 5p.", "The remaining notes are on the crystal's structure and ground state.", "The gap of a halide in r²SCAN+rVV10 is typically 25 to 35% too narrow, by our tests."], "caution": "Some of these results are doubtful; see the notes after them.", "structure": {"cell": {"a": 22.19, "b": 4.765, "c": 14.889, "beta": 128.66}, "sites": [["Sr", "2a", 0, 0, 0], ["Sr", "2a", 0.1965, 0, 0.7173], ["Sr", "2a", 0.4825, 0, 0.6257], ["Sr", "2a", 0.6791, 0, 0.343], ["Hg", "2a", 0.3123, 0, 0.1429], ["I", "2a", 0.0099, 0, 0.5037], ["I", "2a", 0.0527, 0, 0.2606], ["I", "2a", 0.2999, 0, 0.4029], ["I", "2a", 0.3792, 0, 0.9405], ["I", "2a", 0.6267, 0, 0.0824], ["I", "2a", 0.669, 0, 0.8392], ["I", "2a", 0.7233, 0, 0.5966], ["I", "2a", 0.9562, 0, 0.7468]], "relaxed_in": "r²SCAN+rVV10", "starting_structure": "a calculated one from the Alexandria database"}, "values": {"filled_shells": {"Hg 5d": {"electrons_per_atom": 10.0, "centre_eV": -3.7, "lower_mark_eV": -3.7, "upper_mark_eV": -3.7}, "I 5p": {"electrons_per_atom": 5.7, "centre_eV": -1.51, "lower_mark_eV": -2.3, "upper_mark_eV": -0.8}}, "shares_within_0.3_eV_of_the_valence_band_top_percent": {"I 5p": 22, "Sr 4d": 2, "the rest": 76}, "shares_within_0.3_eV_of_the_conduction_band_bottom_percent": {"Sr 4d": 80, "I 5p": 5, "the rest": 14}, "shares_of_the_highest_filled_state_percent": {"I 5p": 15, "Sr 4d": 2, "the rest": 84}, "shares_of_the_lowest_empty_state_percent": {"Sr 4d": 80, "I 5p": 4, "the rest": 16}}, "ground_state": {"method": "r²SCAN+rVV10", "program": "our DFT code", "energy_above_hull_meV_per_atom": 63, "magnetic_order": "none"}, "notes_on_the_results": {"notes": ["The rest of the states lies in shells that aren't named, such as most elements' outer s, or in no orbital, as between the atoms. At the valence-band top it is so large that the named shells are a poor description. Most metals' empty p shells aren't projected on, so their neighbours' counts and shares take in part of that weight."]}, "run_times": {"this_property": ["Our DFT code, r²SCAN+rVV10 single point with density of states, 2 runs (13 atoms, 6×6×6 k-mesh, 12×12×12 k-mesh for the density of states): 20 to 24 min each on 16 vCPUs (Intel Xeon).", "Of these, the runs added for the analysis of the shells (methods run: r²SCAN+rVV10) used 6.4 vCPU-hours.", "Of these, the runs added for the analysis of the band edges (methods run: r²SCAN+rVV10) used 5.2 vCPU-hours.", "A calculation may also rest on runs that weren't added for it."]}}